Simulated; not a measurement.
{"formula": "Ca2SnO2S2", "space_group": "C2/m", "property": "lattice thermal conductivity", "of": {"temperature_K": 300}, "method": {"name": "the phonons' Boltzmann equation with three-phonon, four-phonon and isotope scattering, and wave-like tunnelling between branches, on forces from r²SCAN", "program": "The DFT code, phono3py 4.13 and FourPhonon 1.3, with our own scripts for the force constants", "known_error": "In our test of r²SCAN near 300 K on 44 crystals that are bonded in three dimensions, it lay typically 13% above single crystals' measured values and 50% above polycrystals', and one in ten was off by a factor of 2."}, "notes": ["The crystal is taken as perfectly ordered, and any mixing of its elements on one kind of site, as in a solid solution, would usually lower the conductivity, and greatly if their masses differ widely.", "The conductivity is a mean over directions, for the perfect lattice as it is at 0 K, whether or not that survives to this temperature.", "The force constants were fitted to the forces in 206 randomly displaced supercells, with Born charges found by perturbation theory with r²SCAN.", "The strongest bonds set the cubic forces' share, which says little of a loosely held atom.", "The carriers' medians are weighted by the heat that each mode carries, and that of the free path needn't be the product of the other two. These medians follow whichever modes still carry the heat, so more scattering can raise them.", "Branches are counted from the lowest at each wavevector.", "The phonons' mesh has 1,710 wavevectors, and a listed mode's share of the heat is that of all its equivalent wavevectors together. The modes nearest Γ also stand for the longer waves that the mesh misses, so their shares, and those of the lowest frequencies, depend on the mesh.", "Tunnelling between branches is in the conductivity, and is left out of the shares of the heat and of the medians.", "Wavevectors q are in the reciprocal axes of the conventional cell.", "The values leave out spin–orbit coupling.", "The remaining notes are on the crystal's structure and ground state.", "The gap in r²SCAN is typically 20 to 30% too narrow, by our tests."], "values": {"conductivity_W_per_m_K": 3.6, "conductivity_by_axis_W_per_m_K": {"a": 3.4, "b": 4.7, "c": 3.4}, "principal_conductivities_W_per_m_K": [2.7, 3.6, 4.7], "isotopically_pure_conductivity_W_per_m_K": 3.7, "conductivity_in_100_nm_grains_W_per_m_K": 2.8, "conductivity_by_axis_within_one_100_nm_grain_W_per_m_K": {"a": 2.5, "b": 4.0, "c": 2.2}, "frequency_below_which_heat_is_carried_in_100_nm_grains_cm-1": {"50%": 82, "90%": 259}, "percent_of_heat_by_the_lowest_three_branches_in_100_nm_grains": 59, "lattice_thermal_diffusivity_mm2_per_s": 1.8, "isochoric_heat_capacity_MJ_per_m3_K": 1.97, "heat_carriers": {"median_free_path_nm": 16, "median_speed_km_per_s": 2.7, "median_lifetime_ps": 5.3, "percent_of_heat_capacity_that_carries_half_the_heat": 1.5}, "frequency_below_which_heat_is_carried_cm-1": {"50%": 61, "90%": 223}, "percent_of_heat_by_frequency_cm-1": {"0 to 50": 41, "50 to 100": 25, "100 to 150": 11, "150 to 200": 10, "200 to 250": 5, "250 to 300": 2, "300 to 350": 0, "350 to 400": 1, "over 400": 5}, "percent_of_heat_by_branch": {"1": 19, "2": 27, "3": 22, "4": 4, "5": 4, "6": 2, "7 to 21": 21}, "modes_that_carry_the_most_heat": [{"branch": 2, "at": "q = (0, 0, 1/9)", "equivalent_wavevectors": 2, "frequency_cm-1": 22, "speed_km_per_s": 3.5, "lifetime_ps": 120, "percent_of_heat": 3.3}, {"branch": 3, "at": "q = (1/5, 0, −1/9)", "equivalent_wavevectors": 2, "frequency_cm-1": 37, "speed_km_per_s": 5.8, "lifetime_ps": 34, "percent_of_heat": 2.6}, {"branch": 3, "at": "q = (1/5, 1/19, −1/9)", "equivalent_wavevectors": 4, "frequency_cm-1": 40, "speed_km_per_s": 5.3, "lifetime_ps": 23, "percent_of_heat": 2.3}, {"branch": 1, "at": "q = (0, 1/19, 1/9)", "equivalent_wavevectors": 4, "frequency_cm-1": 24, "speed_km_per_s": 2.9, "lifetime_ps": 69, "percent_of_heat": 2.1}, {"branch": 3, "at": "q = (1/5, 0, 0)", "equivalent_wavevectors": 2, "frequency_cm-1": 33, "speed_km_per_s": 5.0, "lifetime_ps": 33, "percent_of_heat": 1.8}, {"branch": 2, "at": "q = (1/5, 0, 0)", "equivalent_wavevectors": 2, "frequency_cm-1": 19, "speed_km_per_s": 3.7, "lifetime_ps": 44, "percent_of_heat": 1.4}, {"branch": 1, "at": "q = (1/5, 1/19, 0)", "equivalent_wavevectors": 4, "frequency_cm-1": 21, "speed_km_per_s": 3.5, "lifetime_ps": 29, "percent_of_heat": 1.3}, {"branch": 3, "at": "q = (0, 0, 1/9)", "equivalent_wavevectors": 2, "frequency_cm-1": 34, "speed_km_per_s": 5.2, "lifetime_ps": 22, "percent_of_heat": 1.3}], "heat_capacity_weighted_anharmonic_linewidth_percent_of_frequency": 2.8, "cubic_forces_at_classical_thermal_displacements_percent_of_harmonic": 18, "four_phonon_percent_of_heat_carrying_phonons_scattering": 12, "tunnelling_percent_of_conductivity": 6}, "structure": {"cell": {"a": 11.977, "b": 3.708, "c": 6.76, "beta": 122.36}, "sites": [["Ca", "4i", 0.1956, 0, 0.7405], ["Sn", "2a", 0, 0, 0], ["O", "4i", 0.1849, 0, 0.0724], ["S", "4i", 0.436, 0, 0.6849]], "relaxed_in": "r²SCAN", "starting_structure": "a calculated one from the Alexandria database"}, "ground_state": {"method": "r²SCAN", "program": "dft", "energy_above_hull_meV_per_atom": 64, "magnetic_order": "none"}, "notes_on_the_results": {"notes": ["The direction of the lowest principal value lies 27° from the normal to a and b.", "The conductivity would be 15% higher without four-phonon scattering, and 2% lower in the relaxation-time approximation.", "Our own correction for the longest sound waves, which phono3py's mesh samples poorly, gives 10% of the conductivity.", "The grains' walls are taken to scatter every phonon. The conductivity in grains includes 0.23 W/(m K) of tunnelling, which was calculated again with the walls' scattering added to the modes' widths. The values by axis within one grain include tunnelling.", "Tunnelling isn't calculated again for the mean values without four-phonon scattering and with one isotope of each element, but is held at 0.23 W/(m K).", "By the fitted force constants, the lowest optical mode at Γ is 114 cm⁻¹, moving the atoms mostly along b, with 53% of its kinetic energy on Sn and 37% on Ca; and the lowest mode of the waves that double the cell, at q = (1, 0, 1/2), is 41 cm⁻¹, with 48% of its kinetic energy on Sn, 22% on Ca and 22% on S. A mode can be low because its atoms are heavy, so these shares needn't show which atom is held most loosely.", "A separate calculation of its harmonic spectrum, by frozen waves, found no imaginary mode at its own wavevectors."]}, "run_times": {"this_property": ["Drawing of randomly displaced supercells: 1 s on 4 vCPUs (AMD EPYC).", "r²SCAN single point, 208 runs: from 6 s (21 atoms, 8 k-points) to 25 s (35 atoms, 8 k-points) on 4 vCPUs (AMD EPYC), summing to 44 min.", "r²SCAN single point, 2 runs (35 atoms, 18 k-points): 10 to 14 s each on 16 vCPUs (AMD EPYC).", "r²SCAN DFPT permittivity and Born charges with their ground state (7 atoms, 135 k-points, further k-points of its own for the field's response): 13 s on 16 vCPUs (AMD EPYC).", "phono3py and FourPhonon, phonon Boltzmann transport with three-phonon scattering and randomly sampled four-phonon processes, after a fit of force constants to given forces (7 atoms, 1,710 three-phonon q-points): 6.5 min on 16 vCPUs (AMD EPYC).", "Together these used 4.8 vCPU-hours."]}}